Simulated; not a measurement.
{"formula": "CaLa4Mg5", "space_group": "P4/mmm", "property": "orbital make-up of the electronic states", "method": {"name": "r²SCAN, with Löwdin's projections of the states", "program": "our DFT code", "known_error": "In our tests on 61 crystals, our DFT code and VASP agreed within 0.05 eV on a centre and 1 point on a share nine times in ten, but another choice of orbitals often changes a share by 10 to 60% of itself, and typically moves a centre by 0.1 eV, or by 0.3 for an early metal's d and 0.7 for a metal's p."}, "notes": ["Our DFT code projects the states on free atoms' orbitals, made orthogonal by Löwdin's method, and our own script averages over energy, so counts and shares are approximate.", "A shell's centre is the mean energy of the middle 80% of its filled states, over all its element's atoms, and its marks are the means around their 10% and 90% points. Its count includes its share of the bonds, so a formally empty shell has one too.", "Energies are from the Fermi level, and states are counted down to −12 eV, or −17 for La 5d. A shell may have gaps between its marks, so its centre is a mean and needn't be a level. Weight in a distant band can pull a mark far out, and the centre too.", "Densities of states are of both spins, and are converged to about 5%, except beside narrow peaks and in dips. Those at the Fermi level are averaged over about 0.1 eV, so beside a steep edge they take in its tail.", "The rest of the states lies in shells that aren't named, such as most elements' outer s, or in no orbital, as between the atoms. Most metals' empty p shells aren't projected on, so their neighbours' counts and shares take in part of that weight.", "The empty d shell of Ca is projected on for the shares, and not for the counts.", "The d shells of Ca and La are wide enough to take in part of the neighbours' states, so their weight in the filled states and at the Fermi level can be too high.", "The f shell of La is empty in the free atom, so its count is mixed in from other states, and its weight in the filled states and at the Fermi level depends much on the projection."], "caution": "The crystal's structure or ground state is in some doubt; see the notes after the results.", "values": {"filled_shells": {"La 5d": {"electrons_per_atom": 2.8, "centre_eV": -1.09, "lower_mark_eV": -2.7, "upper_mark_eV": -0.2}, "La 4f": {"electrons_per_atom": 0.1, "centre_eV": -0.61, "lower_mark_eV": -1.7, "upper_mark_eV": -0.1}}, "states_at_the_fermi_level_per_eV_per_atom": 0.81, "mean_states_per_eV_per_atom_in_ranges_from_the_fermi_level": {"−1.5 to 0 eV": 0.87, "−0.3 to 0 eV": 0.84, "0 to 0.3 eV": 0.9, "0 to 1.5 eV": 1.0}, "shares_at_the_fermi_level_percent": {"La 5d": 62, "Ca 3d": 8, "La 4f": 6, "the rest": 25}, "states_at_the_fermi_level_per_eV_per_atom_of_its_element": {"Ca 3d": 0.62, "La 5d": 1.25, "La 4f": 0.11}}, "structure": {"cell": {"a": 3.989, "c": 19.844}, "sites": [["Ca", "1a", 0, 0, 0], ["La", "2g", 0, 0, 0.2008], ["La", "2g", 0, 0, 0.3987], ["Mg", "1d", 0.5, 0.5, 0.5], ["Mg", "2h", 0.5, 0.5, 0.0998], ["Mg", "2h", 0.5, 0.5, 0.2996]], "relaxed_in": "r²SCAN", "starting_structure": "a calculated one from the Alexandria database"}, "ground_state": {"method": "r²SCAN", "program": "our DFT code", "energy_above_hull_meV_per_atom": 7, "magnetic_order": "ferrimagnetic", "kind_of_order_is_decided_in_this_method": false}, "notes_on_the_results": {"notes": ["Within 1.5 eV of the Fermi level the density of states, per eV and atom and averaged over about 0.1 eV, is highest (1.69) at the upper end of that range. Within 1.5 eV of the Fermi level it is lowest (0.30) at the lower end of that range.", "The remaining notes are on the crystal's structure and ground state.", "The magnetic order is undecided, since the lowest states are too close to rank with confidence. DFT often gives a metal weak moments that the real one lacks, so this one's may not be real."]}, "run_times": {"this_property": ["Our DFT code, r²SCAN single point with density of states, 2 runs (10 atoms, 243 k-points, 1,156-point k-mesh for the density of states, spin-polarised): 48 to 51 s each on 16 vCPUs (AMD EPYC).", "Of these, the runs added for the analysis of the shells (methods run: r²SCAN) used 13 vCPU-minutes.", "Of these, the runs added for the analysis of the Fermi level (methods run: r²SCAN) used 14 vCPU-minutes.", "A calculation may also rest on runs that weren't added for it."]}}